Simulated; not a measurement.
{"material": "Cd₀.₂₅Zn₀.₇₅O/Mg₀.₀₆₂₅Zn₀.₉₃₇₅O on Cd₀.₁₂₅Zn₀.₈₇₅O(0001)", "family": "junctions of wurtzite nitrides and oxides", "design": {"substrate": "Cd0.125Zn0.875O", "face": "0001", "first": "Cd0.25Zn0.75O", "second": "Mg0.0625Zn0.9375O"}, "method": "VASP, version 6.6.1. Each layer is strained to the substrate's lattice and relaxed in r²SCAN+rVV10, an alloy as one quasirandom cell of 32 atoms. Its band edges are HSE06's, plus the shift that spin–orbit coupling gives the valence edge at Γ in r²SCAN. An alloy's conduction edge is the centre of its lowest valley, by our own unfolding of the cell's states. A cubic alloy's valence edge comes from the centre of its cell's three top levels, which our own code splits again by the standard three-band formula, with the parent crystals' calculated splitting under that strain and the cell's own strength of spin–orbit coupling. A superlattice of the two, of 24 to 128 atoms and relaxed in r²SCAN, lines them up by the electrostatic potential at its inner atoms. Our own optimiser moves the atoms, and a step whose electrons don't converge is discarded and repeated with another algorithm.", "check_against_measurements": {"summary": "Against ten measured wurtzite junctions, all with GaN or ZnO as one side, changes in the barrier for holes were worse than predicting none. That comes from ScAlN on GaN, which missed a second-hand value (Jin et al., 2020, as quoted by Lonergan et al., 2026) by 0.79 eV. Our DFT code gives the same barrier within 0.01, and the cause is unchecked. Scandium was left out of these rules after that was seen. The other nine missed by 0.07 on average, where their measured barriers average only 0.11 and none is over 0.25, so they miss the bar too. Of four barriers for electrons, two came out at about half the measured value, and one at over twice it. Larger barriers are unchecked, and the gaps weren't scored.", "properties": {"barrier for electrons": {"bar": "missed, with only four measured junctions against the six needed, which were 0.18 eV off on barriers that average 0.33", "least_change_taken_as_resolved": "0.35 eV"}, "barrier for holes": {"bar": "missed, with an error in a change of 0.25 eV, or 0.09 without one junction with scandium, where predicting no change has 0.17 and the bar is half of that", "least_change_taken_as_resolved": "0.35 eV"}}, "failed": {"barrier for holes, counting one junction with scandium, which was then left out of the family": "an error in a change of 0.25 eV, against a bar of 0.09 and 0.17 for predicting no change"}}, "no_result": "The superlattice's relaxation did not settle.", "run_times": ["r²SCAN+rVV10 relaxation of a strained layer in VASP, 2 runs (32 atoms): 1,107 to 2,841 s each on 16 vCPUs (AMD EPYC).", "r²SCAN and HSE06 levels of a strained layer in VASP, 2 runs (32 atoms): 2,491 to 3,532 s each on 16 vCPUs (Intel Xeon).", "r²SCAN levels of a strained layer, without and with spin–orbit coupling, in VASP, 2 runs (32 atoms): 597 to 1,415 s each on 16 vCPUs (AMD EPYC).", "r²SCAN relaxation of the superlattice in VASP, 3 runs (96 atoms): 3,841 to 6,087 s each on 60 vCPUs (AMD EPYC)."]}